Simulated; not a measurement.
{"formula": "Cu3NiSe4", "space_group": "I-42m", "property": "magnetic ground state among collinear orders", "method": {"name": "r²SCAN", "program": "dft", "known_error": "On metals of V to Ni other than oxides and halides in our tests, it told rightly whether a magnet has a net moment or is an antiferromagnet in 82 of 96, made strong magnets' net moments 14% too large on average, and gave moments to 13 of 22 that have no magnetic order. Its competing phases and elements may have used any of our builds. Put on one zero, their energies agreed within 0.13 meV per atom in nine of ten, but about one magnetic run in fifty ended in another state."}, "notes": ["The moments are spins alone, and a site's is that within a sphere whose radius is about 0.4 of its atom's shortest bond.", "A label such as Cu1 counts that element's sites, in the structure's order.", "Plain r²SCAN's moments in the antiferromagnetic metals that we tested were about right where the measured ones are large, but 1 to 2 μB too high where those are about 2 μB or less. Plain r²SCAN also gives moments, small or large, to many metals that have no magnetic order.", "Without a U, r²SCAN can turn an insulating sulfide or selenide with moments into a metal, as r²SCAN did GaV₄S₈ in our tests, though most such metals had no gap in HSE06 either."], "caution": "Some of these results are doubtful; see the notes after them.", "structure": {"cell": {"a": 5.421, "c": 10.849}, "sites": [["Cu", "2a", 0, 0, 0], ["Cu", "4d", 0, 0.5, 0.25], ["Ni", "2b", 0, 0, 0.5], ["Se", "8i", 0.2443, 0.2443, 0.3775]], "relaxed_in": "r²SCAN", "starting_structure": "a calculated one from the Open Quantum Materials Database"}, "values": {"magnetic_order": "antiferromagnetic", "kind_of_order_is_decided_in_this_method": false, "net_moment_μB_per_formula_unit": 0.0, "site_moments_μB": {"Cu1": [0.05, -0.05], "Ni": [0.91, -0.91], "Se": [0.05, -0.05]}, "list_of_orders": [{"order": "the ground state's order (spins opposed in all of the Ni–Ni pairs at 5.44 Å and half at 6.62 Å)", "energy_meV_per_magnetic_atom": -8.5}, {"order": "spins opposed in half of the Ni–Ni pairs at 5.44 Å and half at 6.62 Å", "energy_meV_per_magnetic_atom": -5.8}, {"order": "parallel spins", "energy_meV_per_magnetic_atom": 0}, {"order": "spins opposed in none of the Ni–Ni pairs at 5.44 Å and all at 6.62 Å", "energy_meV_per_magnetic_atom": 45}]}, "ground_state": {"method": "r²SCAN", "program": "dft", "energy_above_hull_meV_per_atom": 47}, "notes_on_the_results": {"notes": ["By their coarse meshes of k-points, the list's energies can be several meV off.", "The magnetic order is undecided, since the lowest states are too close to rank with confidence. One of them has a net moment of 1.4 μB per formula unit, and the values are for another. Spins are opposed in all of the Ni–Ni pairs at 5.42 Å and in half at 6.64 Å. The spins form alternating (110) layers, 3.8 Å apart.", "This is the lowest state found from seven collinear starts. The list's distances and energies, per Ni, are from rougher runs with fewer k-points, on the structure relaxed from parallel spins. With the two compared states relaxed and with the full k-points, this state lies 1.8 meV per Ni below parallel spins. The list leaves out the state without moments, which lies at +68.", "By our own fit to the orders' energies, the couplings compete. So a non-collinear order, which this search leaves out, may be lower on the undistorted crystal, although this order's distortion can make up for that.", "In its magnetic order, a distortion strains the crystal by up to 0.4% and shifts atoms by up to 0.03 Å, which is averaged out in the structure that is given."]}}